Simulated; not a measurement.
{"formula": "RbNiIrCl6", "space_group": "P312", "property": "magnetic ground state among collinear orders", "method": {"name": "r²SCAN+U+rVV10 (U = 2.4 eV on Ni)", "program": "dft", "known_error": "On oxides and halides with a U in our tests, it told rightly whether a magnet has a net moment or is an antiferromagnet in 158 of 184, missed measured ordered moments by 0.3 μB on average, and gave an order to 10 of 11 that really have none. Its competing phases and elements may have used any of our builds. Put on one zero, their energies agreed within 0.13 meV per atom in nine of ten, but about one magnetic run in fifty ended in another state."}, "notes": ["The moments are spins alone, and a site's is that within a sphere whose radius is about 0.4 of its atom's shortest bond.", "The values with spin–orbit coupling rest on a further run, with no atom moved and the spins started along c. All the others leave it out.", "In our tests on five chlorides and bromides, the gap in r²SCAN with a U was up to 1.5 eV too narrow.", "With spin–orbit coupling a gap in r²SCAN+U+rVV10 is usually too narrow, so it needn't be nearer the real one than the gap without."], "caution": "Some of these results are doubtful; see the notes after them.", "values": {"magnetic_order": "ferromagnetic", "kind_of_order_is_decided_in_this_method": false, "net_moment_μB_per_formula_unit": 2.0, "magnetisation_T": 0.097, "site_moments_μB": {"Ni": 1.68, "Cl": 0.04}, "with_spin_orbit": {"sizes_of_spin_moments_μB": {"Ni": 1.68}, "net_spin_moment_μB_per_formula_unit": 2.0}, "without_it_on_the_same_k_points": {"sizes_of_spin_moments_μB": {"Ni": 1.68}, "net_spin_moment_μB_per_formula_unit": 2.0}, "list_of_orders": [{"order": "spins opposed in none of the Ni–Ni pairs at 6.13 Å and all at 7.38 Å", "energy_meV_per_magnetic_atom": 0.0}, {"order": "parallel spins", "energy_meV_per_magnetic_atom": 0}, {"order": "spins opposed in 2/3 of the Ni–Ni pairs at 6.13 Å and none at 7.38 Å", "energy_meV_per_magnetic_atom": 0.1}, {"order": "spins opposed in 2/3 of the Ni–Ni pairs at 6.13 Å and all at 7.38 Å", "energy_meV_per_magnetic_atom": 0.1}]}, "structure": {"cell": {"a": 6.133, "c": 7.384}, "sites": [["Rb", "1a", 0, 0, 0], ["Ni", "1d", "1/3", "2/3", 0.5], ["Ir", "1f", "2/3", "1/3", 0.5], ["Cl", "6l", 0.363, 0.0072, 0.6805]], "relaxed_in": "r²SCAN+U+rVV10 (U = 2.4 eV on Ni)", "starting_structure": "a calculated one from the Alexandria database"}, "ground_state": {"method": "r²SCAN+U+rVV10", "program": "dft", "energy_above_hull_meV_per_atom": 34}, "notes_on_the_results": {"notes": ["By their coarse meshes of k-points, the list's energies can be several meV off.", "The lowest orders that were compared lie within 1 meV per magnetic atom of each other, so in this method the crystal would order only below about 10 K, if at all, unless other pairs of spins couple more strongly.", "The magnetic order is undecided, since the lowest states are too close to rank with confidence. One of them has opposed spins and no net moment, and the values are for another.", "This is the lowest state found from five collinear starts. The list's distances and energies, per Ni, are from rougher runs with fewer k-points, on the structure relaxed from parallel spins. With the full k-points, and relaxed only where that promised a gain, the best other state lies within 0.1 meV per Ni of it. The list leaves out the state without moments, which lies at +2332."]}}